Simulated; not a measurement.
{"formula": "Sr2Si", "space_group": "Pnma", "property": "point defect", "of": {"defect": "Y on Sr's site", "site": ["Sr", "4c", 0.1506, 0.25, 0.5785]}, "method": {"name": "r²SCAN supercell at one k-point, searched from several starting structures in PBEsol, corrected for its size, and set against HSE06's band edges", "program": "VASP 6.6.1, with our DFT code for the band edges and the permittivity, and pydefect 0.10.1 for the correction", "known_error": "Twenty donors' levels were 0.15 eV from measured ones on average, but the seven deeper than 0.1 eV were 0.4 off and the worst 1.4; formation energies were 0.5 eV off for Schottky and Frenkel pairs, nearly all in halides, and a like calculation of neutral oxygen vacancies was 0.8 eV off."}, "notes": ["Charges from +1 to −1 were calculated, in a supercell of 48 atoms whose images lie 12.6 Å apart. There, at one mean-value k-point, away from Γ, VASP relaxed eleven defect structures with PBEsol, and then, with r²SCAN, the best at each charge that the defect held. A relaxation stops, often at its first step in the second functional, once it is predicted to gain under 4 meV more in the first or 8 meV in the second, and that gain is counted. One that runs out of steps may have up to 50 meV left. The size correction (after Kumagai and Oba) uses a static permittivity of 22 to 26 by axis. Of two sites it is on the one that is lowest at a charge of +1, by 0.66 eV in PBEsol. Its other charges were started only there, and on another site its levels may differ.", "Aligned by the mean electrostatic potential, HSE06's valence-band top lies 0.21 eV below r²SCAN's, and its conduction-band bottom 0.01 eV below r²SCAN's, whose gap is 0.62 eV with the supercell's settings. Unless it is said below, a deep level stays put while those edges move, so its depth changes by that edge's shift.", "Only the nearest neighbours are listed, so longer bonds may be left out."], "caution": "Some of these results are doubtful; see the notes after them.", "values": {"host_band_gap_eV": 0.82, "stable_charges": [1, 0], "further_charges_may_be_stable": true, "transition_levels": [{"charges": "+1/0", "above_valence_band_eV": 0.81, "below_conduction_band_eV": 0.01, "kind": "shallow donor"}], "formation_energy_with_fermi_level_at_valence_band_top_eV": {"+1": -0.53, "0": 0.28}, "formation_energy_with_fermi_level_in_mid_gap_eV": -0.12, "growth_for_these_energies": {"favours_the_defect": "most", "chemical_potentials_from_elements_at_0_K_eV": {"Y": -0.42, "Sr": 0.0}, "in_equilibrium_with": ["elemental Sr", "solid Y₅Si₃ from the Materials Project"]}}, "structure": {"cell": {"a": 8.132, "b": 5.142, "c": 9.58}, "sites": [["Sr", "4c", 0.0187, 0.25, 0.1739], ["Sr", "4c", 0.1506, 0.25, 0.5785], ["Si", "4c", 0.2532, 0.25, 0.8985]], "relaxed_in": "r²SCAN", "starting_structure": "a measured one from the Crystallography Open Database"}, "ground_state": {"method": "r²SCAN", "program": "our DFT code", "energy_above_hull_meV_per_atom": 0, "magnetic_order": "none"}, "notes_on_the_results": {"notes": ["The level (+1/0) is shallow: no deeper state of its electron was found by a search that began in PBEsol, and a hydrogen-like model with a calculated band mass of 0.28 free-electron masses binds it by under 0.01 eV.", "At a charge of +1, it has 4 Si at 2.97 to 3.00 Å and 7 Sr at 3.72 to 3.87 Å, where Sr had 4 Si at 3.18 to 3.24 Å and 7 Sr at 3.76 to 3.86 Å.", "At a charge of −1 the extra electrons spread widely from each of the search's usual starting structures that settled in PBEsol, whose conduction band lies too low. So four distorted starting structures were relaxed again at a k-point where that band lies 0.17 eV higher. None gave a settled structure with those electrons localised in the gap. A DX centre isn't ruled out.", "With the Fermi level less than 0.53 eV above the valence-band top its energy is below zero, so it would form until it had pushed the Fermi level back.", "The remaining notes are on the crystal's structure and ground state.", "At its size, the gap in r²SCAN is typically 20 to 40% too narrow, by our tests, and can be under half the real one."]}, "run_times": {"this_property": ["Our DFT code, r²SCAN single point (12 atoms, 24 k-points): 4 s on 4 vCPUs (Intel Xeon 6975P-C).", "Our DFT code, HSE06 single point with band energies (12 atoms, 54 k-points, bands at 3 k-points): 86 s on 32 vCPUs (AMD EPYC).", "Our DFT code, r²SCAN single point with band energies (12 atoms, 54 k-points, bands at 4 k-points): 6 s on 4 vCPUs (AMD EPYC 9R45).", "Our DFT code, r²SCAN DFPT Γ-point phonons, permittivity and Born charges with their ground state (12 atoms, 108 k-points, further k-points of its own for the field's response): 5.6 min on 4 vCPUs (Intel Xeon 6975P-C).", "pydefect, finite-size charge corrections, 10 runs: 2 to 3 s each on 4 vCPUs (AMD EPYC), summing to 26 s.", "Its runs, timed or not, include those on the perfect crystal, and any on an element, but not those behind its hull of competing phases."]}}